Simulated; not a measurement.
{"formula": "BaCo2N2", "space_group": "I4/mcm", "property": "orbital make-up of the electronic states", "method": {"name": "r²SCAN, with Löwdin's projections of the states", "program": "our DFT code", "known_error": "In our tests on 61 crystals, our DFT code and VASP agreed within 0.05 eV on a centre and 1 point on a share nine times in ten, but another choice of orbitals often changes a share by 10 to 60% of itself, and typically moves a centre by 0.1 eV, or by 0.3 for an early metal's d and 0.7 for a metal's p."}, "notes": ["Our DFT code projects the states on free atoms' orbitals, made orthogonal by Löwdin's method, and our own script averages over energy, so counts and shares are approximate.", "A shell's centre is the mean energy of the middle 80% of its filled states, over all its element's atoms, and its marks are the means around their 10% and 90% points. Its count includes its share of the bonds, so a formally empty shell has one too.", "What a shell has below the lowest energy that is counted, as in the 2s bands of N, O and F, is left out, so its count can be short.", "Energies are from the Fermi level, and states are counted down to −12 eV, or −17 for Ba 5p. A shell may have gaps between its marks, so its centre is a mean and needn't be a level. Weight in a distant band can pull a mark far out, and the centre too.", "Densities of states are of both spins, and are converged to about 5%, except beside narrow peaks and in dips. Those at the Fermi level are averaged over about 0.1 eV, so beside a steep edge they take in its tail.", "The rest of the states lies in shells that aren't named, such as most elements' outer s, or in no orbital, as between the atoms. Most metals' empty p shells aren't projected on, so their neighbours' counts and shares take in part of that weight.", "The empty d shell of Ba is projected on for the shares, and not for the counts.", "The d shell of Ba is wide enough to take in part of the neighbours' states, so its weight at the Fermi level can be too high.", "These states are calculated without spin–orbit coupling, which would split Ba 5p.", "The remaining notes are on the crystal's structure and ground state.", "r²SCAN puts the magnetic metals Cr, Fe and Co too low in energy beside many of their compounds, so this crystal's energy above the hull may be too high."], "caution": "The crystal's structure or ground state is in some doubt; see the notes after the results.", "values": {"filled_shells": {"Ba 5p": {"electrons_per_atom": 6.0, "centre_eV": -13.59, "lower_mark_eV": -13.8, "upper_mark_eV": -13.4}, "Co 3d": {"electrons_per_atom": 7.6, "centre_eV": -2.29, "lower_mark_eV": -5.8, "upper_mark_eV": -0.8}, "N 2p": {"electrons_per_atom": 4.3, "centre_eV": -5.23, "lower_mark_eV": -6.9, "upper_mark_eV": -2.6}}, "states_at_the_fermi_level_per_eV_per_atom": 0.21, "mean_states_per_eV_per_atom_in_ranges_from_the_fermi_level": {"−1.5 to 0 eV": 0.87, "−0.3 to 0 eV": 0.28, "0 to 0.3 eV": 0.16, "0 to 1.5 eV": 0.52}, "shares_at_the_fermi_level_percent": {"Co 3d": 60, "Ba 5d": 17, "N 2p": 17, "the rest": 6}, "states_at_the_fermi_level_per_eV_per_atom_of_its_element": {"Ba 5d": 0.18, "Co 3d": 0.32, "N 2p": 0.088}}, "structure": {"cell": {"a": 6.039, "c": 9.005}, "sites": [["Ba", "4a", 0, 0, 0.25], ["Co", "8h", 0.132, 0.632, 0], ["N", "8h", 0.3361, 0.8361, 0]], "relaxed_in": "r²SCAN", "starting_structure": "a calculated one from the Materials Project"}, "ground_state": {"method": "r²SCAN", "program": "our DFT code", "energy_above_hull_meV_per_atom": 36, "magnetic_order": "antiferromagnetic", "kind_of_order_is_decided_in_this_method": false}, "notes_on_the_results": {"notes": ["Within 1.5 eV of the Fermi level the density of states, per eV and atom and averaged over about 0.1 eV, is highest (2.18) at −1.30 eV. It stays above half of that from −2.23 to −1.12 eV, which reaches beyond those 1.5 eV. Within 1.5 eV of the Fermi level it is lowest (0.15) at +0.10 eV.", "The remaining notes are on the crystal's structure and ground state.", "The magnetic order is undecided, since the lowest states are too close to rank with confidence. DFT often gives a metal weak moments that the real one lacks, so this one's may not be real.", "In its magnetic order, a distortion strains the crystal by up to 0.6% and shifts atoms by up to 0.04 Å, which is averaged out in the structure that is given.", "Without a U, r²SCAN may turn an insulating nitride with moments into a metal: in our tests HSE06 opened a gap of over 0.3 eV in 12 of 40 such metals."]}, "run_times": {"this_property": ["Our DFT code, r²SCAN single point with density of states, 2 runs (10 atoms, 8×8×8 k-mesh, 15×15×15 k-mesh for the density of states, spin-polarised): 2.8 to 3.0 min each on 16 vCPUs (AMD EPYC).", "Of these, the runs added for the analysis of the shells (methods run: r²SCAN) used 45 vCPU-minutes.", "Of these, the runs added for the analysis of the Fermi level (methods run: r²SCAN) used 49 vCPU-minutes.", "A calculation may also rest on runs that weren't added for it."]}}